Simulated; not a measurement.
{"formula": "MgBeSe2", "space_group": "I-42d", "property": "point defect", "of": {"defect": "interstitial Be"}, "method": {"name": "HSE06 supercell at one k-point, with the atoms held where r²SCAN left them after a search in PBEsol, and corrected for its size", "program": "VASP 6.6.1, with our DFT code for the band gap and the permittivities, and pydefect 0.10.1 for the correction"}, "notes": ["Charges from +2 to −4 were calculated, in a supercell of 48 atoms whose images lie 10.4 Å apart. There, at one mean-value k-point, away from Γ, VASP relaxed 16 defect structures with PBEsol, and then, with r²SCAN, the best at each charge that the defect held. A relaxation stops, often at its first step in the second functional, once it is predicted to gain under 4 meV more in the first or 8 meV in the second, and that gain is counted. One that runs out of steps may have up to 50 meV left. The size correction (after Kumagai and Oba) uses a static permittivity of 7.5 to 7.7 by axis.", "Only its likeliest places were calculated, so a lower one may have been missed. Only the nearest neighbours are listed, so longer bonds may be left out.", "The remaining notes are on the crystal's structure and ground state.", "The gap in r²SCAN is typically 20 to 30% too narrow, by our tests."], "caution": "Some of these results are doubtful; see the notes after them.", "values": {"host_band_gap_eV": 3.65, "stable_charges": [2, 0], "transition_levels": [{"charges": "+2/0", "above_valence_band_eV": 2.51, "below_conduction_band_eV": 1.14}]}, "structure": {"cell": {"a": 5.644, "c": 10.715}, "sites": [["Mg", "4a", 0, 0, 0], ["Be", "4b", 0, 0, 0.5], ["Se", "8d", 0.2962, 0.25, 0.125]], "relaxed_in": "r²SCAN", "starting_structure": "a calculated one from the Alexandria database"}, "ground_state": {"method": "r²SCAN", "program": "our DFT code", "energy_above_hull_meV_per_atom": 44, "magnetic_order": "none"}, "notes_on_the_results": {"notes": ["VASP then ran HSE06 on four of the defect's structures and on the perfect cell, with the atoms held. Those are the states that were stable in r²SCAN or might become so, and the hybrid hasn't tested any other charge. The valence-band top is the perfect cell's highest level, moved by r²SCAN's step from its k-point to the true top, and the gap of 3.6 eV is HSE06's by our DFT code.", "As the Fermi level rises through the gap, the defect's charge goes from +2 to 0. (+2/0) lies 2.51 eV above the valence-band top and 1.14 eV below the conduction-band bottom. It takes more than one electron at once (negative U), and there the charge +1 lies 0.24 eV higher. No negative state was found to be stable in the gap (though the crossing (0/−1) lies only 0.30 eV inside the conduction band).", "Counting from the valence-band top, the study from r²SCAN's energies, in the same gap, has (+2/0) at 2.50 eV.", "At a charge of +2, it has 4 Se at 2.26 to 2.31 Å. At a charge of 0, it has 2 Be at 2.06 to 2.09 Å, 3 Se at 2.25 to 2.32 Å and 2 Mg at 2.56 to 2.63 Å, and one Be atom has moved 1.1 Å towards it.", "HSE06 often makes so wide a gap too narrow, by a few tenths of an eV or, in the widest, by over 2 eV, so levels may lie further from one edge or both than is given, and one just inside the true gap may be missed."], "on_the_method": {"known_error": "This sort of defect wasn't checked systematically, but donors' levels deeper than 0.1 eV were 0.3 eV from measured ones on average, and anion vacancies' 0.5 eV."}}, "run_times": {"this_property": ["Our DFT code, r²SCAN single point (8 atoms, 75 k-points): 3 s on 4 vCPUs (Intel Xeon 6975P-C).", "Our DFT code, HSE06 single point with band energies (8 atoms, 32 k-points, bands at 1 k-point): 23 s on 16 vCPUs (AMD EPYC).", "Our DFT code, r²SCAN single point with band energies (8 atoms, 5×5×5 k-mesh, bands at 4 k-points): 10 s on 4 vCPUs (AMD EPYC).", "Our DFT code, r²SCAN DFPT Γ-point phonons, permittivity and Born charges with their ground state (8 atoms, 75 k-points, further k-points of its own for the field's response): 20 s on 16 vCPUs (AMD EPYC).", "pydefect, finite-size charge corrections, 24 runs: 2 to 3 s each on 4 vCPUs (AMD EPYC), summing to 68 s.", "Its runs, timed or not, include those on the perfect crystal, and the semilocal search for the defect's structures."]}}